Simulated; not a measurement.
{"formula": "Ac4AuS7", "space_group": "C2/m", "property": "relaxed structure and formation energy", "method": {"name": "r²SCAN+rVV10", "program": "dft", "known_error": "On compounds with a large volume per atom in our tests, it missed measured formation enthalpies by 0.06 eV per atom and volumes by 1.7% on average."}, "notes": ["A learned potential took the relaxation's first steps, and DFT finished it. No distortion of lower symmetry was looked for, except any that an order of spins or orbitals brings, so the crystal may be unstable against one.", "The values with spin–orbit coupling rest on a further run, with no atom moved. All the others leave it out.", "The hull is built from a list of measured and predicted phases of these elements, in the same method. Most of those were relaxed by a learned potential and then loosely by DFT, which in a few left the potential's cell as it was.", "In our tests the cohesive energies of 22 transition metals missed by 0.4 eV per atom on average, and a compound carries its elements' errors in proportion.", "The states at the Fermi level are averaged over about 0.1 eV.", "A label such as Ac1 counts that element's sites, in the structure's order.", "The formation energy is relative to fcc Au, fcc Ac and orthorhombic S₈.", "Our list of phases has no other structure of this formula, so none was compared.", "Actinium has no stable isotope, so this crystal is radioactive."], "structure": {"cell": {"a": 15.664, "b": 5.031, "c": 10.784, "beta": 130.14}, "sites": [["Au", "2a", 0, 0, 0], ["Ac", "4i", 0.2731, 0, 0.6669], ["Ac", "4i", 0.413, 0, 0.2147], ["S", "2b", 0, 0.5, 0], ["S", "4i", 0.0724, 0, 0.2723], ["S", "4i", 0.2097, 0, 0.8598], ["S", "4i", 0.36, 0, 0.4459]], "relaxed_in": "r²SCAN+rVV10", "before_relaxation": {"source": "a calculated one from the Alexandria database", "space_group": "C2/m", "cell": {"a": 15.791, "b": 5.058, "c": 10.865, "beta": 130.44}, "sites": [["Au", "2a", 0, 0, 0], ["Ac", "4i", 0.2732, 0, 0.6678], ["Ac", "4i", 0.4123, 0, 0.2157], ["S", "2b", 0, 0.5, 0], ["S", "4i", 0.0727, 0, 0.2732], ["S", "4i", 0.2096, 0, 0.8592], ["S", "4i", 0.3598, 0, 0.4456]]}}, "values": {"formation_energy_eV_per_atom": -2.107, "energy_above_hull_meV_per_atom": 62, "cohesive_energy_eV_per_atom": 5.5, "band_gap_eV": 0.0, "states_at_fermi_level_per_eV_per_atom": 0.03, "unenhanced_sommerfeld_coefficient_mJ_per_K2_per_mol_of_atoms": 0.08, "density_g_per_cm3": 6.8, "volume_Å3_per_atom": 27.07, "magnetic_order": "none", "formation_energy_with_spin_orbit_eV_per_atom": -2.101, "band_gap_with_spin_orbit_eV": 0.0, "states_at_fermi_level_with_spin_orbit_per_eV_per_atom": 0.03, "dimensions_of_bonding": 3, "is_polar": false, "nearest_neighbours_Å": {"Au–S": 2.37, "Ac–S": 2.82}, "neighbours": {"Au": "4 S (2 at 2.37 and 2 at 2.52 Å) [AuS₄ square]", "Ac1 and Ac2": "8 S at 2.82 to 3.42 Å [AcS₈ cube]", "S1": "2 Au at 2.52 Å (180° apart) and 4 Ac (2 at 3.01 and 2 at 3.36 Å)", "S2": "1 Au at 2.37 Å and 5 Ac (2 at 3.25, 1 at 3.28 and 2 at 3.31 Å)", "S3": "4 Ac (1 at 2.82, 2 at 2.95 and 1 at 3.01 Å)", "S4": "5 Ac at 2.98 to 3.42 Å"}, "shortest_distances_of_other_pairs_Å": {"Au–Ac": 3.92}, "lowest_mixture_of_other_formulas": [{"formula": "AcS2", "space_group": "Pnma", "share_of_atoms": 0.5, "formation_energy_eV_per_atom": -2.207, "structure_is_by_analogy": true}, {"formula": "Ac2S3", "space_group": "Pnma", "share_of_atoms": 0.417, "formation_energy_eV_per_atom": -2.557, "structure_is_by_analogy": true}, {"formula": "Au", "share_of_atoms": 0.083}], "energy_above_that_mixture_meV_per_atom": 62}, "notes_on_the_results": {"notes": ["Through its 4 S, Au shares edges with 8 Ac, and corners with 2 Au (Au–S–Au 180°) and 2 Ac. Through its 8 S, Ac1 shares faces with 3 Ac, edges with 2 Au and 7 Ac, and corners with 1 Au and 4 Ac. Through its 8 S, Ac2 shares a face with 1 Ac, edges with 2 Au and 10 Ac, and corners with 4 Ac.", "No lower state came from starting with parallel spins."]}, "run_times": {"relaxation_and_ground_state": ["The learned potential PET-MAD, first guess at the structure, which DFT may not use (12 atoms): 9 s on 4 vCPUs (AMD EPYC).", "r²SCAN+rVV10 single point (12 atoms, 36 k-points, spin-polarised): 89 s on 4 vCPUs (Intel Xeon).", "r²SCAN+rVV10 single point, 4 runs (12 atoms): from 24 s (120 k-points, light settings) to 38 s (300 k-points) on 16 vCPUs (Intel Xeon), summing to 2.1 min.", "r²SCAN+rVV10 relaxation (12 atoms, 135 k-points, 8 steps): 3.3 min on 16 vCPUs (Intel Xeon).", "r²SCAN+rVV10 single point with band energies (12 atoms, 144 k-points, bands at 182 k-points): 55 s on 16 vCPUs (Intel Xeon).", "r²SCAN+rVV10 single point with density of states (12 atoms, 72 k-points, 576-point k-mesh for the density of states): 44 s on 16 vCPUs (Intel Xeon).", "r²SCAN+rVV10+SOC single point with density of states (12 atoms, 72 k-points, 576-point k-mesh for the density of states): 9.2 min on 16 vCPUs (Intel Xeon).", "Together these used 4.4 vCPU-hours."]}}